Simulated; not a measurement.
{"formula": "ScMgAg2", "space_group": "P4/mmm", "property": "plasma frequency and Fermi velocity", "method": {"name": "r²SCAN", "program": "The DFT code and BoltzTraP2 26.3.1", "known_error": "In our tests on 28 metals, its plasma frequencies missed the measured ones by 13% in the median and were mostly too high, most of all in the magnets Fe and FeSn, at 1.7 and 2.6 times the measured."}, "notes": ["BoltzTraP2 interpolated the bands from 252 irreducible k-points. The sums over the Fermi surface are at 300 K, without spin–orbit coupling. The plasma frequency is Drude's, unscreened. All electrons are taken to have one mean free path λ, which isn't calculated. Correlations that make electrons heavier are left out."], "structure": {"cell": {"a": 3.365, "c": 6.74}, "sites": [["Sc", "1a", 0, 0, 0], ["Mg", "1b", 0, 0, 0.5], ["Ag", "2h", 0.5, 0.5, 0.2525]], "relaxed_in": "r²SCAN", "starting_structure": "a calculated one from the Open Quantum Materials Database"}, "values": {"plasma_frequency_eV": 5.61, "rms_fermi_velocity_1e5_m_per_s": 6.55, "resistivity_times_mean_free_path_1e-16_ohm_m2": 10.7, "lowest_plasma_frequency_eV": 5.51, "highest_plasma_frequency_eV": 5.81, "resistivity_times_mean_free_path_along_best_axis_1e-16_ohm_m2": 9.11, "resistivity_times_mean_free_path_along_worst_axis_1e-16_ohm_m2": 11.6}, "ground_state": {"method": "r²SCAN", "program": "dft", "energy_above_hull_meV_per_atom": 24, "magnetic_order": "none"}, "notes_on_the_results": {"notes": ["The plasma frequency is 5.51 eV in the ab plane and 5.81 along c, with a root mean square of 5.61. On their own k-mesh, these sums have 0.54 states per eV and atom at the Fermi level.", "The resistivity times λ is 11.6 × 10⁻¹⁶ Ω m² in the ab plane and 9.11 along c, with a harmonic mean of 10.7.", "The remaining notes are on the crystal's structure and ground state.", "The crystal lies 24 meV per atom above another structure of this formula, one from the Materials Project in space group Fm-3m."]}, "run_times": {"this_property": ["r²SCAN single point with band energies, 3 runs (4 atoms, 512 k-points): from 11 s (bands at 105 k-points) to 13 s (bands at 252 k-points) on 4 vCPUs (Intel Xeon), summing to 35 s.", "BoltzTraP2, band interpolation and Boltzmann transport, 2 runs (4 atoms, 3 bands): 8 s (105 irreducible k-points) and 9 s (252 irreducible k-points) on 4 vCPUs (AMD EPYC).", "Together these used 3.5 vCPU-minutes."]}}